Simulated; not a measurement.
{"formula": "CaRhSn", "space_group": "Pnma", "property": "Mössbauer parameters", "of": {"nucleus": "119Sn"}, "method": {"name": "r²SCAN", "program": "dft", "known_error": "In our tests its isomer shifts missed 27 measured ones by 0.12 mm/s on average, and its splittings were typically a quarter off, and too large for tin(II)."}, "notes": ["The parameters are for atoms at rest. Velocities are for the γ ray of 23.87 keV. The splitting has the sign of eQVzz, for the excited level's tabulated quadrupole moment Q of −132 mb (Stone, IAEA, INDC(NDS)-0833, 2021).", "The isomer shift is against CaSnO₃ or SnO₂, from the density at the nucleus by a straight line that is fitted to the measured shifts of 27 sites. How well it ranks similar crystals hasn't been tested.", "Spin–orbit coupling is left out, which can move the gradients at and beside Sn. In our tests it moved some heavy elements' by next to nothing, and Bi's in Bi₂Se₃ by over half."], "caution": "The crystal's structure or ground state is in some doubt; see the notes after the results.", "values": {"sites": {"Sn": {"isomer_shift_mm_per_s": 1.75, "quadrupole_splitting_mm_per_s": -0.81, "Vzz_1e21_V_per_m2": 8.84, "asymmetry": 0.79, "Vzz_axis": "at 61° to its shortest bond (to Rh)"}}}, "structure": {"cell": {"a": 7.278, "b": 4.53, "c": 7.92}, "sites": [["Ca", "4c", 0.0214, 0.25, 0.1816], ["Rh", "4c", 0.2909, 0.25, 0.8901], ["Sn", "4c", 0.1617, 0.25, 0.5726]], "relaxed_in": "r²SCAN", "starting_structure": "a calculated one from the Alexandria database"}, "ground_state": {"method": "r²SCAN", "program": "dft", "energy_above_hull_meV_per_atom": 26, "magnetic_order": "none"}, "notes_on_the_results": {"notes": ["By Löwdin's projections, Sn's valence shell holds 1.38 s and 2.86 p electrons, of which the p orbital along the axis of Vzz holds 0.89 electrons, and the two across it 0.99 each on average. These counts move charge from anions to cations, so they compare only between sites with like neighbours, and to about 0.03 electron. In our tests an imbalance of under 0.2 electron followed the gradient poorly. In a few test crystals an s electron was worth about +3.6 mm/s of shift, and a p electron −0.4.", "The remaining notes are on the crystal's structure and ground state.", "Started from a learned potential's guess instead, DFT relaxes the crystal into another form, with space group Pnma and 21.98 Å³ per atom, which is 26 meV per atom lower.", "The crystal lies 26 meV per atom above another structure of this formula, one from OQMD in space group Pnma too, with much the same sites."]}, "run_times": {"this_property": ["r²SCAN single point with electric field gradients (12 atoms, 672 k-points): 18 s on 16 vCPUs (AMD EPYC).", "r²SCAN single point with electric field gradients (12 atoms, 320 k-points): 26 s on 4 vCPUs (AMD EPYC).", "r²SCAN single point (12 atoms, 320 k-points): 42 s on 4 vCPUs (AMD EPYC).", "Together these used 9.3 vCPU-minutes."]}}